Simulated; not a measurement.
{"formula": "SrCa2Ti2O7", "space_group": "P4_2/mnm", "property": "effective masses", "method": {"name": "r²SCAN without spin–orbit coupling or phonons, as the bare bands' conductivity masses, averaged over each edge's carriers at 300 K", "program": "The DFT code and BoltzTraP2 26.3.1", "known_error": "We have no test on bands as narrow as its holes', whose masses depend strongly on the functional, and whose real carriers often hop as small polarons, while in our tests the electrons' masses of 12 semiconductors were 8% off HSE06's."}, "notes": ["A carrier's mass is the harmonic mean over directions.", "The distance to the next band is the least at one k-point, among the states within 0.1 eV of the edge.", "The remaining notes are on the crystal's structure and ground state.", "The gap in r²SCAN is typically 20 to 30% too narrow, by our tests."], "structure": {"cell": {"a": 5.501, "c": 19.355}, "sites": [["Sr", "4f", 0.2479, 0.2479, 0], ["Ca", "8j", 0.2311, 0.2311, 0.1859], ["Ti", "8j", 0.2483, 0.2483, 0.397], ["O", "4e", 0, 0, 0.0885], ["O", "4e", 0, 0, 0.3835], ["O", "4g", 0.2809, 0.7191, 0], ["O", "8h", 0, 0.5, 0.1018], ["O", "8j", 0.2935, 0.2935, 0.2998]], "relaxed_in": "r²SCAN", "starting_structure": "a calculated one from the Open Quantum Materials Database"}, "values": {"electron_mass_mₑ": 0.72, "electron_masses_by_direction_mₑ": {"in the ab plane": 0.49, "along c": 15}, "electron_density_of_states_mass_mₑ": 1.3, "effective_density_of_conduction_states_at_300_K_per_cm3": 3.8e+19, "conduction_bottom_at": "Γ", "distance_to_the_next_conduction_band_eV": 0.0, "hole_mass_mₑ": 6.2, "hole_masses_by_direction_mₑ": {"in the ab plane": 5.4, "along c": 8.7}, "hole_density_of_states_mass_mₑ": 9.0, "effective_density_of_valence_states_at_300_K_per_cm3": 6.8e+20, "valence_top_at": "Γ", "distance_to_the_next_valence_band_eV": 0.0}, "ground_state": {"method": "r²SCAN", "program": "dft", "energy_above_hull_meV_per_atom": 10, "magnetic_order": "none"}, "run_times": {"this_property": ["r²SCAN single point with band energies, 6 runs (48 atoms, 16 k-points): from 16 s (bands at 24 k-points) to 2.6 min (bands at 320 k-points) on 16 vCPUs, summing to 6.7 min.", "r²SCAN single point with band energies (48 atoms, 16 k-points, bands at 1 k-point): 34 s on 4 vCPUs (Intel Xeon).", "BoltzTraP2, band interpolation and Boltzmann transport (48 atoms, 18 bands, 322 irreducible k-points): 13 s on 4 vCPUs (AMD EPYC).", "Together these used 1.8 vCPU-hours."]}}